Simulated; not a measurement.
{"formula": "Sr2RuTaO6", "space_group": "Fm-3m", "property": "relaxed structure and formation energy", "method": {"name": "r²SCAN", "program": "dft", "known_error": "On oxides and halides in our tests, it missed measured formation enthalpies by 0.07 eV per atom and volumes by 1% on average. Its competing phases and elements may have used any of our builds. Put on one zero, their energies agreed within 0.13 meV per atom in nine of ten, but about one magnetic run in fifty ended in another state."}, "notes": ["A learned potential took the relaxation's first steps, and DFT finished it. No distortion of lower symmetry was looked for, except any that an order of spins or orbitals brings, so the crystal may be unstable against one.", "The values with spin–orbit coupling rest on a further run, with no atom moved and the spins started along c. All the others leave it out.", "The hull is built from a list of measured and predicted phases of these elements, in the same method. Most of those were relaxed by a learned potential and then loosely by DFT, which in a few left the potential's cell as it was.", "In our tests the cohesive energies of 22 transition metals missed by 0.4 eV per atom on average, and a compound carries its elements' errors in proportion.", "The states at the Fermi level are averaged over about 0.1 eV.", "The formation energy is relative to fcc Sr (ferromagnetic in r²SCAN, unlike the real metal; the moments lower that metal by about 8 meV per Sr atom), hcp Ru, bcc Ta and O₂ molecules.", "Our list of phases has no other structure of this formula, so none was compared.", "Without a U, r²SCAN can turn an insulating oxide or halide with moments into a metal.", "The magnetic orders were compared without spin–orbit coupling, which is strong on Ru, and can change which is lowest.", "r²SCAN can give a metal moments that are too large, or that the real one lacks, and can choose the wrong order."], "caution": "Some of these results are doubtful; see the notes after them.", "structure": {"cell": {"a": 7.965}, "sites": [["Sr", "8c", 0.25, 0.25, 0.25], ["Ru", "4a", 0, 0, 0], ["Ta", "4b", 0.5, 0.5, 0.5], ["O", "24e", 0.2527, 0, 0]], "relaxed_in": "r²SCAN", "before_relaxation": {"source": "a calculated one from the Alexandria database", "space_group": "Fm-3m", "cell": {"a": 8.043}, "sites": [["Sr", "8c", 0.25, 0.25, 0.25], ["Ru", "4a", 0, 0, 0], ["Ta", "4b", 0.5, 0.5, 0.5], ["O", "24e", 0.2527, 0, 0]]}}, "values": {"formation_energy_eV_per_atom": -2.747, "energy_above_hull_meV_per_atom": 20, "cohesive_energy_eV_per_atom": 6.24, "band_gap_eV": 0.0, "states_at_fermi_level_per_eV_per_atom": 0.32, "unenhanced_sommerfeld_coefficient_mJ_per_K2_per_mol_of_atoms": 0.76, "density_g_per_cm3": 7.27, "volume_Å3_per_atom": 12.63, "magnetic_order": "ferromagnetic", "kind_of_order_is_decided_in_this_method": true, "net_moment_μB_per_formula_unit": 1.0, "formation_energy_with_spin_orbit_eV_per_atom": -2.748, "band_gap_with_spin_orbit_eV": 0.0, "states_at_fermi_level_with_spin_orbit_per_eV_per_atom": 0.31, "dimensions_of_bonding": 3, "is_polar": false, "nearest_neighbours_Å": {"Ta–O": 1.97, "Ru–O": 2.01, "Sr–O": 2.82}, "neighbours": {"Sr": "12 O at 2.82 Å [SrO₁₂ cuboctahedron]", "Ru": "6 O at 2.01 Å [RuO₆ octahedron]", "Ta": "6 O at 1.97 Å [TaO₆ octahedron]", "O": "1 Ta at 1.97 Å, 1 Ru at 2.01 Å (Ta–O–Ru 180°) and 4 Sr at 2.82 Å"}, "shortest_distances_of_other_pairs_Å": {"Sr–Ru": 3.45, "Sr–Ta": 3.45, "Sr–Sr": 3.98, "Ru–Ta": 3.98}, "lowest_mixture_of_other_formulas": [{"formula": "Sr5Ta4O15", "space_group": "P-3c1", "share_of_atoms": 0.6, "formation_energy_eV_per_atom": -3.329, "structure_is_from": "the Materials Project"}, {"formula": "SrRuO3", "space_group": "Pnma", "share_of_atoms": 0.375, "formation_energy_eV_per_atom": -2.052, "structure_is_from": "the Materials Project"}, {"formula": "Ru", "share_of_atoms": 0.025}], "energy_above_that_mixture_meV_per_atom": 20}, "notes_on_the_results": {"notes": ["Through its 12 O, Sr shares faces with 6 Sr, 4 Ru and 4 Ta, and corners with 12 Sr. Through its 6 O, Ru shares faces with 8 Sr, and corners with 6 Ta. Through its 6 O, Ta shares faces with 8 Sr, and corners with 6 Ru.", "The Ru ions lie on a symmetry axis and, by a rough count from the net moment, may have their d level partly filled. Uniform strains that split it led to no clearly lower state, but no run started from a Jahn–Teller distortion that alternates from ion to ion. So r²SCAN could have missed a gap that needs such a distortion, or an order of the orbitals or charges."]}, "run_times": {"relaxation_and_ground_state": ["The learned potential PET-MAD, first guess at the structure, which DFT may not use (10 atoms): 16 s on 4 vCPUs (AMD EPYC).", "r²SCAN single point, 19 runs: from 5 s (10 atoms, 6×6×6 k-mesh, light settings) to 29 s (20 atoms, 108 k-points, spin-polarised, light settings) on 4 vCPUs (AMD EPYC), summing to 3.2 min.", "r²SCAN single point, 4 runs (spin-polarised): from 13 s (20 atoms, 512 k-points) to 46 s (40 atoms, 256 k-points) on 16 vCPUs (AMD EPYC), summing to 1.8 min.", "r²SCAN relaxation, 7 runs (spin-polarised): from 8 s (10 atoms, 7×7×7 k-mesh, 4 steps) to 44 s (20 atoms, 512 k-points, 6 steps) on 16 vCPUs (AMD EPYC), summing to 2.6 min.", "r²SCAN single point with band energies (10 atoms, 1,024 k-points, bands at 72 k-points, spin-polarised): 12 s on 16 vCPUs (AMD EPYC).", "r²SCAN single point with band energies (10 atoms, 1,024 k-points, bands at 5 k-points, spin-polarised): 8 s on 4 vCPUs (AMD EPYC).", "r²SCAN single point with density of states (10 atoms, 5×5×5 k-mesh, 10×10×10 k-mesh for the density of states, spin-polarised): 7 s on 4 vCPUs (AMD EPYC).", "r²SCAN+SOC single point with density of states (10 atoms, 5×5×5 k-mesh, 10×10×10 k-mesh for the density of states): 20 s on 16 vCPUs (AMD EPYC).", "Together these used 94 vCPU-minutes."]}}